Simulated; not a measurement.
{"formula": "La3NiPt2ZnSn2", "space_group": "Amm2", "property": "optical response and colour of a metal", "method": {"name": "r²SCAN", "program": "dft", "known_error": "In our tests on 21 metals, its reflectance near 633 nm missed the measured one by 4 percentage points in the median, but by 19 to 28 in copper, TiN and AuAl₂, and in an earlier test by 38 in VN."}, "notes": ["The spectrum is that of independent particles, without local fields or spin–orbit coupling. The free electrons' damping isn't calculated, but taken as 0.1 eV. The transitions between bands are smeared by 0.1 eV, and their lifetimes, which would smooth peaks and dips, are left out.", "A reflectance is a flat surface's at normal incidence, and the colour is that of its mirror reflection in daylight. They and ε are means over polarisations. The film is free-standing and has that mean ε, and the sunlight is AM1.5G. The sphere is far smaller than the wavelength, and a value for a range is a mean over photon energy. The dip is the lowest clear local minimum from 390 to 750 nm, and its place is only rough.", "r²SCAN misplaces the f levels of La, so the transitions from or to them are unreliable.", "The lowest plasmon is taken as the first energy at which ε₁ rises through zero with an ε₂ under 2, or under 5 if that zero is sharp. The strongest peak of energy loss can lie far higher. Over 8 eV ε₁ often grazes zero, so the plasmon can be many eV wide, and another zero could have counted. Its energy hasn't been tested against measurement."], "structure": {"cell": {"a": 4.123, "b": 13.106, "c": 7.544}, "sites": [["La", "2a", 0, 0, 0], ["La", "4d", 0, 0.2038, 0.3659], ["Ni", "2a", 0, 0, 0.5767], ["Pt", "4e", 0.5, 0.1646, 0.076], ["Zn", "2b", 0.5, 0, 0.3433], ["Sn", "4e", 0.5, 0.1157, 0.6878]], "relaxed_in": "r²SCAN", "starting_structure": "a calculated one from the Open Quantum Materials Database"}, "values": {"unscreened_plasma_energy_of_free_electrons_eV": 3.02, "least_unscreened_plasma_energy_over_polarisations_eV": 2.59, "polarisation_of_plasmon_and_onset": "along a", "lowest_plasmon_eV": 13.3, "interband_onset_eV": null, "reflectance_percent": {"450 nm": 46, "550 nm": 49, "633 nm": 56, "650 nm": 56}, "permittivity_at_633_nm": {"ε1": -2.6, "ε2": 19}, "dip_in_reflectance": {"wavelength_nm": 400, "reflectance_percent": 44}, "interband_ε2": {"0.5 eV": 40, "0.75 eV": 32, "1 eV": 35, "1.25 eV": 33, "1.5 eV": 30, "2 eV": 18, "3 eV": 13, "5 eV": 8.0}, "plasmonic_quality_−ε1/ε2_at_633_nm": 0.13, "colour_CIELAB": {"L*": 76, "a*": 4, "b*": 5, "C*": 6}, "sunlight_absorbed_by_an_opaque_piece_percent": 45, "daylight_through_a_10_nm_film_percent": 29, "width_of_hyperbolic_range_eV": 0.0, "absorption_of_a_small_sphere_in_water_um2_per_um3": {"400 to 700 nm": 16, "700 to 1350 nm": 4.6}, "mean_interband_ε2_from_800_to_2500_nm": 33}, "ground_state": {"method": "r²SCAN", "program": "dft", "energy_above_hull_meV_per_atom": 21, "magnetic_order": "none"}, "notes_on_the_results": {"notes": ["The free electrons' plasma energy is 3.02 eV (3.5 along a, 2.9 along b and 2.6 along c). The plasmon is given for light polarised along a, where the crystal conducts best. That polarisation's ε₁ first rises through zero at 0.68 eV, but with an ε₂ of 20 that is too damped to count as a plasmon. The lowest zero that is sharp, or has little loss, is the plasmon at 13.30 eV.", "For light polarised along a, the ε₂ of the transitions between bands is already over 1 at 0.3 eV, the lowest energy that is looked at, so no onset is given. A clear window, in which it stays under 1 just above the plasmon, is looked for only where the plasmon lies under 5 eV.", "At 633 nm, depending on the polarisation, it reflects 54% along a, 59% along b and 54% along c, a contrast of 6 points by the unrounded values.", "The absorption of a small sphere of it in water has no strong, clear peak between 0.5 and 5 eV, but rises to 66 μm² per μm³ by 5 eV. The sphere's plasmon needs ε₁ near −3.5 and a small ε₂.", "From 2.11 eV to 3.14 eV, ε₁ is negative for one polarisation and positive for another, and that is the widest of several such stretches. But to count as hyperbolic it has to be larger in size than ε₂ in both, and no such range is 0.05 eV wide. Within that stretch it comes nearest at 2.80 eV, where ε is 4.1 + 12i along a, −2.3 + 13i along b and 1.6 + 15i along c."]}, "run_times": {"this_property": ["r²SCAN single point with independent-particle optics (9 atoms, 288 k-points, 72-point k-mesh for the optics, 174 bands, k·p interpolation between the k-points): 2.0 min on 4 vCPUs (AMD EPYC)."]}}